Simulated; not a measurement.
{"material": "amorphous Fe₇₄B₁₈Co₅Nb₂Cu₁", "nominal_atomic_percent": {"B": 18.0, "Co": 5.0, "Cu": 1.0, "Fe": 74.0, "Nb": 2.0}, "how_its_cells_were_made": "The learned potential PET-OMat-S 1.0 cooled 4 melts of about 100 atoms (starting temperature 2300 to 2500 K) at 63 to 68 K/ps, with its pressure corrected to DFT's, to 45% of their starting temperature, and then to 300 K in a few ps. VASP, in r²SCAN at one k-point, with collinear spin from a ferromagnetic start, then relaxed each glass's atoms and volume at 0 K. So fast a quench leaves more disorder than a real glass has, and the composition may really crystallise or unmix.", "cell": "Number 4 of 4. One cell's values scatter about the glass's.", "atoms_in_the_cell": {"B": 18, "Co": 5, "Cu": 1, "Fe": 74, "Nb": 2}, "structure": {"method": "A learned potential's quench, relaxed in r²SCAN by VASP.", "cubic_cell_side_angstrom": 10.247, "positions_angstrom": {"B": [[0.96, 5.45, 6.84], [8.57, 4.67, 10.21], [0.62, 2.16, 2.88], [7.65, 0.09, 6.49], [8.24, 3.0, 5.1], [9.23, 9.25, 2.6], [2.33, 2.36, 5.51], [2.01, 1.56, 3.86], [5.71, 4.88, 5.84], [5.06, 10.07, 1.68], [4.14, 9.78, 4.56], [8.06, 7.41, 4.87], [6.09, 2.77, 0.04], [7.31, 3.01, 3.59], [10.15, 5.26, 3.84], [5.25, 3.81, 7.2], [6.47, 6.99, 4.17], [5.39, 0.21, 3.6]], "Co": [[9.64, 0.13, 0.93], [3.87, 2.22, 6.86], [1.51, 3.41, 9.79], [8.44, 5.91, 8.37], [9.57, 2.85, 0.99]], "Cu": [[7.76, 8.98, 0.45]], "Fe": [[9.38, 6.18, 6.01], [2.46, 1.48, 9.06], [5.04, 8.34, 3.26], [4.17, 7.95, 8.74], [7.6, 6.43, 0.5], [9.72, 7.74, 1.17], [8.78, 1.31, 2.79], [3.25, 0.15, 2.68], [1.4, 9.0, 1.63], [6.71, 6.66, 6.36], [3.75, 4.18, 5.35], [7.56, 4.28, 6.86], [4.07, 0.12, 8.02], [1.63, 3.61, 4.15], [4.72, 6.09, 10.13], [2.48, 0.25, 5.61], [8.1, 3.0, 9.16], [3.31, 9.63, 0.13], [3.45, 7.53, 1.54], [10.08, 4.18, 8.17], [8.18, 0.06, 8.65], [4.74, 5.8, 7.58], [0.16, 5.69, 10.16], [7.73, 7.68, 2.74], [0.72, 10.15, 3.52], [1.49, 1.33, 1.1], [6.55, 8.92, 5.03], [1.09, 1.81, 7.14], [3.34, 5.39, 3.01], [9.19, 8.04, 9.16], [0.99, 4.13, 1.94], [5.31, 0.53, 5.94], [5.42, 4.1, 3.57], [3.13, 2.87, 2.33], [7.27, 1.09, 4.64], [4.66, 6.41, 4.84], [8.85, 9.53, 4.64], [5.65, 8.1, 0.91], [0.8, 9.72, 9.44], [10.24, 1.64, 4.96], [2.69, 5.12, 0.68], [7.04, 9.92, 2.48], [6.4, 4.63, 9.18], [4.31, 1.61, 0.46], [5.85, 1.9, 2.38], [4.24, 8.49, 6.21], [1.26, 6.49, 2.19], [4.93, 4.08, 1.15], [2.75, 6.67, 6.58], [4.12, 1.84, 4.33], [7.35, 3.75, 1.56], [1.52, 5.85, 4.84], [4.07, 3.59, 9.08], [10.03, 1.66, 9.19], [10.01, 10.05, 7.09], [5.75, 10.03, 9.79], [1.79, 7.52, 9.98], [2.18, 8.97, 7.65], [10.03, 3.94, 5.75], [0.78, 8.43, 5.7], [6.19, 9.23, 7.54], [6.59, 7.41, 8.88], [0.5, 7.16, 7.82], [8.64, 1.98, 6.87], [7.57, 1.32, 0.5], [7.73, 5.18, 4.36], [8.42, 8.28, 6.85], [9.9, 7.42, 3.77], [6.13, 2.92, 5.51], [9.36, 3.48, 3.41], [2.19, 3.9, 7.06], [5.85, 6.09, 2.29], [2.35, 5.6, 8.65], [9.07, 5.47, 2.05]], "Nb": [[6.19, 1.84, 8.08], [2.55, 8.1, 4.01]]}}, "density": {"method": "The volume that VASP's r²SCAN gave after the learned potential's quench.", "known_error": "Against 31 measured amorphous metals it was 3% high on average, and its root-mean-square error in a change was 9%.", "g_per_cm3": 7.52}}